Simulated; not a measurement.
{"formula": "Ta4Ir5", "space_group": "I4/mmm", "property": "plasma frequency and Fermi velocity", "method": {"name": "r²SCAN", "program": "The DFT code and BoltzTraP2 26.3.1", "known_error": "In our tests on 28 metals, its plasma frequencies missed the measured ones by 13% in the median and were mostly too high, most of all in the magnets Fe and FeSn, at 1.7 and 2.6 times the measured."}, "notes": ["BoltzTraP2 interpolated the bands from 150 irreducible k-points. The sums over the Fermi surface are at 300 K, without spin–orbit coupling. The plasma frequency is Drude's, unscreened. All electrons are taken to have one mean free path λ, which isn't calculated. Correlations that make electrons heavier are left out."], "structure": {"cell": {"a": 8.499, "c": 3.929}, "sites": [["Ta", "8i", 0.3146, 0, 0], ["Ir", "2a", 0, 0, 0], ["Ir", "8h", 0.3351, 0.3351, 0]], "relaxed_in": "r²SCAN", "starting_structure": "a calculated one from the Alexandria database"}, "values": {"plasma_frequency_eV": 3.28, "rms_fermi_velocity_1e5_m_per_s": 3.21, "resistivity_times_mean_free_path_1e-16_ohm_m2": 16.2, "lowest_plasma_frequency_eV": 2.73, "highest_plasma_frequency_eV": 4.15, "resistivity_times_mean_free_path_along_best_axis_1e-16_ohm_m2": 10.6, "resistivity_times_mean_free_path_along_worst_axis_1e-16_ohm_m2": 21.9}, "ground_state": {"method": "r²SCAN", "program": "dft", "energy_above_hull_meV_per_atom": 34, "magnetic_order": "none"}, "notes_on_the_results": {"notes": ["The plasma frequency is 2.73 eV in the ab plane and 4.15 along c, with a root mean square of 3.28. On their own k-mesh, these sums have 0.63 states per eV and atom at the Fermi level.", "The resistivity times λ is 21.9 × 10⁻¹⁶ Ω m² in the ab plane and 10.6 along c, with a harmonic mean of 16.2."]}, "run_times": {"this_property": ["r²SCAN single point with band energies (9 atoms, 320 k-points, bands at 78 k-points): 16 s on 4 vCPUs (AMD EPYC).", "r²SCAN single point with band energies, 2 runs (9 atoms, 320 k-points): 10 s (bands at 150 k-points) and 11 s (bands at 320 k-points) on 16 vCPUs (AMD EPYC).", "BoltzTraP2, band interpolation and Boltzmann transport, 2 runs (9 atoms, 7 bands): 5 s (78 irreducible k-points) and 5 s (150 irreducible k-points) on 4 vCPUs (AMD EPYC).", "Together these used 7.3 vCPU-minutes."]}}